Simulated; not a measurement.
{"title": "Si₂H₆(g) → Si₂H₅* + H*, at the two atoms of one dimer (bare Si and bare Si) on Si(001)-2×1, calculated in a cell of four dimers", "sort": "dissociative adsorption", "process": "epitaxy on Si from the vapour, or its doping, pretreatment or contamination", "equation": "Si₂H₆(g) → Si₂H₅* + H*", "surface": "Si(001)-2×1, calculated in a cell of four dimers: rows of dimers, four to a cell. It is clean. The site is the two atoms of one dimer (Si and Si), which are bare. In the equation, * marks a group on the surface.", "molecules": ["disilane"], "series": [{"series": "dissociative adsorption, as the face changes (reaction: Si₂H₆(g) → Si₂H₅* + H*; crystal: Si; cover of the other sites: none)", "what_changes": "the face", "here": "(001)-2×1 in a cell of four dimers, at the two atoms of one dimer (bare Si and bare Si)"}, {"series": "dissociative adsorption, as the reaction changes (crystal: Si; face: (001)-2×1 in a cell of four dimers; cover of the other sites: none; at the two atoms of one dimer (bare Si and bare Si))", "what_changes": "the reaction", "here": "Si₂H₆(g) → Si₂H₅* + H*"}], "method": {"slab": "The slab has 7 atomic layers, and was built at the bulk's r²SCAN+rVV10 lattice constants. Its lowest two layers are held, as is the underside's ending of H. The top's reconstruction and cover were chosen, and weren't tested against others. For this record DFT relaxed all but the 32 held atoms of the slab's 72 (Si₅₆H₁₆), in a periodic cell of 10.87 by 10.87 Å at 90° (1.18 nm²) that is 27.5 Å high.", "dft": "Plane-wave PAW DFT in our DFT code, with a cutoff of 510 eV (around which the plane waves fade out), a 2×2 mesh of k-points shifted from Γ by 0.5 and 0.5 of a step, Gaussian smearing of 0.02 eV and a dipole correction. Each gas is one molecule in a box, at the same cutoff. Structures were converged on r²SCAN+rVV10's own forces, to 0.03 eV/Å unless a doubt says otherwise, by our optimiser, in which a learned potential only chooses the next point. Each energy is then a single point with a search for lower electronic states, magnetic ones included. The values in HSE06-D3(BJ), rev-vdW-DF2 and RPBE are such single points on r²SCAN+rVV10's structures, and not those methods' own minima or saddles. RPBE has no dispersion term, so can put a state that dispersion binds, as it does a large adsorbed molecule, far too high.", "search": "Paths were searched with the potential PET-MAD (PET-MAD-S 1.6, learned from r²SCAN without spin), with D3(BJ) added. From 2 choices of reacting atoms it relaxed 223 poses with the bonds half made, tried to climb from 39 of them to saddles, and drove the bonds from 20 other starts, and found 12 paths, repeats included. Some of those tries were on this slab with its other bare atoms of group IV capped by H, since the potential can let them catch the fragments. A saddle from there was only a first guess on the bare slab. 4 of the lowest paths were then tried in DFT. The record gives one that runs downhill from the gas if there is one, and otherwise the lowest, preferring those without side reactions. Each saddle has a negative curvature in DFT, and was followed down on both sides. A lower path, or another reaction altogether, may exist. Any barrier between the gas and the path's start wasn't searched for in DFT.", "zero_point_terms": "They are harmonic, from the vibrations of 14 atoms at and around the reacting bonds, with all the others held. Each is for r²SCAN+rVV10's own states, and needn't suit a method whose value is between others.", "warnings": "The optimiser's points go through the program's interface for dynamics, which can warn of a trajectory's energy whenever the search jumps to an unrelated structure. A real change of electronic state at a given structure shows against its single point, and is then listed as a doubt."}, "known_errors": ["This sort of step missed our check against measurements. Against 3 measured activation energies of hydrides' and HCl's sticking on Si(001) and Ge(001), with zero-point terms added and the lowest of our mechanisms for each, r²SCAN+rVV10 was off by 0.33 eV on average (98% of their mean size), and too low in each. On the same structures the error was 0.26 eV (77%) in HSE06-D3(BJ), 0.21 eV (62%) in rev-vdW-DF2, 0.19 eV (57%) in RPBE. An apparent activation energy of sticking is only a rough measure of the saddle's energy from the gas.", "In 94 random steps of this kind, a second search with two to four times the tries found a path more than 0.1 eV lower, or one with no barrier, in 6, where barriers averaged 1.0 eV. Six slower ones hadn't ended, and neither search can find a mechanism that wasn't among its routes.", "On our structures, mostly of non-metals, VASP's single points repeated 133 of r²SCAN+rVV10's barriers to 0.008 eV on average (1% of their mean size), and 159 reaction energies to 0.012 eV (1%). A finer k-mesh moved such values by under 0.01 eV on average (under 1%), and by 0.17 eV at most.", "Energies are electronic ones, extrapolated to no smearing, with no zero-point, thermal or entropy terms and no spin–orbit coupling. They hold for this slab and coverage, and the slab's size wasn't varied for this case."], "reacting_bonds": {"site_and_mechanism": "Si₂H₅ goes to a surface Si atom and H to the other", "bonds_to_form": ["Si74–Si8", "H75–Si6"], "bonds_to_break": ["Si74–H75"]}, "outcome": "One saddle was found on the path.", "values": [{"quantity": "barrier", "definition": "The energy of the saddle less that of intermediate 1.", "eV": {"r²SCAN+rVV10": 0.11, "HSE06-D3(BJ)": 0.15, "rev-vdW-DF2": 0.17, "RPBE": 0.22}, "agreement": "The slab's 3 methods with dispersion span 0.06 eV, or 55% of r²SCAN+rVV10's value.", "zero_point_term_to_add_eV": {"r²SCAN+rVV10": -0.03}}, {"quantity": "saddle's energy from the gas", "definition": "The energy of the saddle less that of the reactants apart. It's negative where the saddle lies below the gas's level.", "eV": {"r²SCAN+rVV10": -0.45, "HSE06-D3(BJ)": -0.61, "rev-vdW-DF2": -0.35, "RPBE": 0.3}, "agreement": "The slab's 3 methods with dispersion agree on the sign, and span 0.26 eV, or 58% of r²SCAN+rVV10's value. RPBE, without dispersion, has the opposite sign to r²SCAN+rVV10.", "zero_point_term_to_add_eV": {"r²SCAN+rVV10": 0.0}}, {"quantity": "reverse barrier", "definition": "The energy of the saddle less that of the path's end.", "eV": {"r²SCAN+rVV10": 2.09, "HSE06-D3(BJ)": 2.09, "rev-vdW-DF2": 1.96, "RPBE": 1.9}, "agreement": "The slab's 3 methods with dispersion span 0.13 eV, or 6% of r²SCAN+rVV10's value.", "zero_point_term_to_add_eV": {"r²SCAN+rVV10": -0.04}}, {"quantity": "largest rise", "definition": "Each method's own largest rise from one state to a later one, between the reactants and the products, among the states that it calculated. In r²SCAN+rVV10 it's from intermediate 1 to the saddle.", "eV": {"r²SCAN+rVV10": 0.11, "HSE06-D3(BJ)": 0.15, "rev-vdW-DF2": 0.17, "RPBE": 0.3}, "agreement": "The slab's 3 methods with dispersion span 0.06 eV, or 55% of r²SCAN+rVV10's value.", "zero_point_term_to_add_eV": {"r²SCAN+rVV10": -0.03}}, {"quantity": "adsorption energy", "definition": "The energy of intermediate 1 less that of the reactants apart. It's negative where the gas binds, before it reacts. Only places near the reacting sites were searched.", "eV": {"r²SCAN+rVV10": -0.57, "HSE06-D3(BJ)": -0.76, "rev-vdW-DF2": -0.52, "RPBE": 0.08}, "agreement": "The slab's 3 methods with dispersion agree on the sign, and span 0.24 eV, or 42% of r²SCAN+rVV10's value. RPBE, without dispersion, has the opposite sign to r²SCAN+rVV10.", "zero_point_term_to_add_eV": {"r²SCAN+rVV10": 0.03}}, {"quantity": "reaction energy", "definition": "The energy of the path's end less that of the reactants apart. It's negative where the step releases energy. The product is the minimum in which this path ends, and may not be the lowest.", "eV": {"r²SCAN+rVV10": -2.55, "HSE06-D3(BJ)": -2.7, "rev-vdW-DF2": -2.31, "RPBE": -1.6}, "agreement": "The slab's 3 methods with dispersion agree on the sign, and span 0.39 eV, or 15% of r²SCAN+rVV10's value. RPBE, without dispersion, has the same sign as r²SCAN+rVV10.", "zero_point_term_to_add_eV": {"r²SCAN+rVV10": 0.04}}], "rate_constants": {"about": "log₁₀ of rates in s⁻¹ over one saddle at one site, by harmonic transition-state theory. Each takes its method's energies, and r²SCAN+rVV10's quantum vibrations of the atoms that the zero-point terms cover, with those under 50 cm⁻¹ raised to that. The spread is that of the methods with dispersion. It isn't the whole error, since tunnelling, other paths, anharmonic motion and the other atoms' entropy are left out. None is given where a barrier is too low for the theory, or from a molecule that the method binds by under 3kT. They haven't been checked against measurements, and aren't rates of growth or etching.", "tables": [{"of": "From the gas over the saddle. It's for a free site and an ideal gas at 1 Torr, and holds while adsorbed molecules mostly desorb again. None is given where they would mostly fill the site.", "rates": [{"celsius": 400, "log10_per_second": {"r²SCAN+rVV10": 4.2, "HSE06-D3(BJ)": null, "rev-vdW-DF2": 3.4, "RPBE": -1.5}}, {"celsius": 600, "log10_per_second": {"r²SCAN+rVV10": 3.5, "HSE06-D3(BJ)": 4.4, "rev-vdW-DF2": 2.9, "RPBE": -0.8}, "spread_in_decades": 1.5}, {"celsius": 800, "log10_per_second": {"r²SCAN+rVV10": 3.2, "HSE06-D3(BJ)": 3.9, "rev-vdW-DF2": 2.7, "RPBE": -0.4}, "spread_in_decades": 1.2}, {"celsius": 1000, "log10_per_second": {"r²SCAN+rVV10": 2.9, "HSE06-D3(BJ)": 3.6, "rev-vdW-DF2": 2.5, "RPBE": 0.0}, "spread_in_decades": 1.1}]}, {"of": "From intermediate 1 over the saddle. The molecule can desorb instead, so this doesn't rank gases by how readily they react.", "rates": [{"celsius": 400, "log10_per_second": {"r²SCAN+rVV10": 11.4, "HSE06-D3(BJ)": 11.1, "rev-vdW-DF2": 10.9, "RPBE": null}, "spread_in_decades": 0.5}, {"celsius": 600, "log10_per_second": {"r²SCAN+rVV10": 11.5, "HSE06-D3(BJ)": 11.3, "rev-vdW-DF2": 11.2, "RPBE": null}, "spread_in_decades": 0.3}, {"celsius": 800, "log10_per_second": {"r²SCAN+rVV10": 11.6, "HSE06-D3(BJ)": 11.4, "rev-vdW-DF2": 11.3, "RPBE": null}, "spread_in_decades": 0.3}, {"celsius": 1000, "log10_per_second": {"r²SCAN+rVV10": 11.6, "HSE06-D3(BJ)": 11.5, "rev-vdW-DF2": 11.4, "RPBE": null}, "spread_in_decades": 0.2}]}, {"of": "Backwards from the path's end over the saddle.", "rates": [{"celsius": 400, "log10_per_second": {"r²SCAN+rVV10": -2.5, "HSE06-D3(BJ)": -2.5, "rev-vdW-DF2": -1.5, "RPBE": -1.1}, "spread_in_decades": 1.0}, {"celsius": 600, "log10_per_second": {"r²SCAN+rVV10": 1.0, "HSE06-D3(BJ)": 1.0, "rev-vdW-DF2": 1.8, "RPBE": 2.2}, "spread_in_decades": 0.8}, {"celsius": 800, "log10_per_second": {"r²SCAN+rVV10": 3.3, "HSE06-D3(BJ)": 3.3, "rev-vdW-DF2": 3.9, "RPBE": 4.2}, "spread_in_decades": 0.6}, {"celsius": 1000, "log10_per_second": {"r²SCAN+rVV10": 4.8, "HSE06-D3(BJ)": 4.8, "rev-vdW-DF2": 5.3, "RPBE": 5.6}, "spread_in_decades": 0.5}]}]}, "notes": ["Where two minima follow each other on the path, the saddle between them wasn't located. They can differ in conformation or in bonding.", "In the potential, 1 of the 12 paths that were found reached the product with no saddle.", "HSE06-D3(BJ)'s values are less sure, since the program warned of the surface before the step, intermediate 1, the saddle and the path's end (dispersion reference change)."], "states": {"about": "All of these are r²SCAN+rVV10's, unless a key names another method. An atom's number is its place in the cell, and a bonded neighbour is any atom within about 1.3 times the sum of the covalent radii, which at a saddle can be a mere contact. Energies count from the surface before the step, with any arriving gas far away. An imaginary wavenumber is from DFT's curvature along a direction that the optimiser's model gave, so its size is a lower limit. Stiff vibrations are the harmonic ones above 1300 cm⁻¹, of the atoms around the reacting bonds alone. Bader's charges are left out where their basins were doubtful, and on a slab with covalent bonds between like atoms, where their signs can mislead. Löwdin's are on another scale, and are too positive by the electrons that their orbitals miss, as their mean shows. A slab's gap and edges are those of the whole thin slab at its k-points, surface states and underside included, so they aren't the material's own. Those points omit Γ, so they can overstate even the slab's gap, and serve only to compare states. Where a molecule has no bound empty level, its LUMO is a state of its box. The dipole is the whole cell's, and is positive where its positive end is on top.", "in_order": [{"state": "the surface before the step", "is": "a minimum", "bonded_neighbours_Å": {"Si6": "Si13 2.33, Si12 2.33, Si8 2.34", "Si8": "Si6 2.34, Si14 2.38, Si16 2.38"}, "loewdin_charges_e": {"Si6": 0.24, "Si8": -0.12, "mean of all atoms": 0.04}, "gap_eV": {"r²SCAN+rVV10": 0.45, "HSE06-D3(BJ)": 0.8}, "band_edges_from_the_vacuum_eV": {"r²SCAN+rVV10": {"highest_filled": -5.34, "lowest_empty": -4.9}, "HSE06-D3(BJ)": {"highest_filled": -5.5, "lowest_empty": -4.7}}, "dipole_e_Å": -0.16}, {"state": "the arriving gas", "is": "a molecule of Si₂H₆", "lengths_Å": {"Si74–H75": 1.48}, "stiff_vibrations_per_cm": [2209, 2214, 2215, 2216, 2224, 2225], "bonded_neighbours_Å": {"Si74": "H77 1.48, H76 1.48, H75 1.48, Si73 2.34", "H75": "Si74 1.48"}, "loewdin_charges_e": {"Si74": 0.4, "H75": -0.07, "mean of all atoms": 0.05}, "homo_lumo_gap_eV": {"r²SCAN+rVV10": 7.19, "HSE06-D3(BJ)": 7.45}}, {"state": "the path's start", "is": "a minimum", "energy_eV": -0.53, "lengths_Å": {"Si74–Si8": 3.58, "H75–Si6": 1.98, "Si74–H75": 1.54}, "other_bonds_since_the_reactants": "Si5–H79 formed"}, {"state": "intermediate 1", "is": "a minimum", "energy_eV": -0.57, "lengths_Å": {"Si74–Si8": 3.42, "H75–Si6": 1.75, "Si74–H75": 1.57}, "stiff_vibrations_per_cm": [1761, 2181, 2193, 2197, 2223, 2243], "bonded_neighbours_Å": {"Si6": "H75 1.75, Si12 2.35, Si13 2.35, Si8 2.40", "Si8": "Si14 2.38, Si16 2.38, Si6 2.40", "Si74": "H77 1.48, H76 1.49, H75 1.57, Si73 2.34", "H75": "Si74 1.57, Si6 1.75"}, "loewdin_charges_e": {"Si6": 0.24, "Si8": -0.19, "Si74": 0.49, "H75": -0.07, "mean of all atoms": 0.04}, "gap_eV": {"r²SCAN+rVV10": 0.59, "HSE06-D3(BJ)": 0.95}, "dipole_e_Å": 0.19}, {"state": "the saddle", "is": "a saddle", "energy_eV": -0.45, "lengths_Å": {"Si74–Si8": 2.91, "H75–Si6": 1.62, "Si74–H75": 1.69}, "angles_deg": {"H75–Si74–Si8": 79, "Si74–H75–Si6": 119}, "imaginary_wavenumber_per_cm": 139, "stiff_vibrations_per_cm": [1656, 1782, 2131, 2196, 2215, 2230], "bonded_neighbours_Å": {"Si6": "H75 1.62, Si12 2.35, Si13 2.37, Si8 2.39, Si74 2.85", "Si8": "Si14 2.36, Si16 2.38, Si6 2.39, Si74 2.91", "Si74": "H77 1.48, H76 1.50, H75 1.69, Si73 2.33, Si6 2.85, Si8 2.91", "H75": "Si6 1.62, Si74 1.69"}, "loewdin_charges_e": {"Si6": 0.23, "Si8": -0.19, "Si74": 0.47, "H75": -0.05, "mean of all atoms": 0.04}, "gap_eV": {"r²SCAN+rVV10": 0.71, "HSE06-D3(BJ)": 1.07}, "dipole_e_Å": 0.15}, {"state": "the path's end", "is": "a minimum", "energy_eV": -2.55, "lengths_Å": {"Si74–Si8": 2.34, "H75–Si6": 1.49, "Si74–H75": 3.89}, "stiff_vibrations_per_cm": [1799, 2149, 2175, 2187, 2203, 2216], "bonded_neighbours_Å": {"Si6": "H75 1.49, Si12 2.36, Si13 2.36, Si8 2.41", "Si8": "Si74 2.34, Si14 2.36, Si16 2.36, Si6 2.41", "Si74": "H76 1.49, H77 1.49, Si8 2.34, Si73 2.35", "H75": "Si6 1.49"}, "loewdin_charges_e": {"Si6": 0.16, "Si8": 0.02, "Si74": 0.27, "H75": -0.05, "mean of all atoms": 0.04}, "gap_eV": {"r²SCAN+rVV10": 0.7, "HSE06-D3(BJ)": 1.07}, "dipole_e_Å": 0.16, "other_bonds_since_the_reactants": "Si5–H79 formed"}]}, "structures": {"about": "Positions in Å of the reacting groups and the atoms that hold them, with the vacuum along +z. The slab is periodic in its plane, so two bonded atoms may be printed a cell apart. The minima and saddles are r²SCAN+rVV10's.", "the path's start": "Si5 10.18 4.82 14.66; Si6 6.15 6.07 14.65; Si8 7.80 7.70 15.24; Si12 6.94 4.09 13.69; Si13 4.10 6.92 13.86; Si14 9.36 6.79 13.69; Si16 6.83 9.36 13.83; Si73 9.53 5.37 17.62; Si74 7.20 5.15 17.67; H75 6.41 5.10 16.35; H76 6.85 3.92 18.44; H77 6.63 6.34 18.36; H78 10.17 4.11 18.07; H79 10.24 5.64 16.25; H80 10.02 6.52 18.41", "the saddle": "Si5 10.16 4.78 14.64; Si6 6.07 6.01 14.71; Si8 7.77 7.65 15.13; Si12 6.96 4.08 13.72; Si13 4.09 6.95 13.82; Si14 9.38 6.75 13.67; Si16 6.79 9.38 13.81; Si73 9.29 5.95 17.65; Si74 6.97 6.06 17.42; H75 5.86 5.54 16.25; H76 6.36 4.93 18.21; H77 6.40 7.32 17.94; H78 9.75 4.81 18.48; H79 10.09 5.78 16.34; H80 9.71 7.25 18.22", "the path's end": "Si5 10.16 4.74 14.70; Si6 5.92 5.89 14.96; Si8 7.63 7.57 14.96; Si12 6.93 4.11 13.78; Si13 4.13 6.92 13.81; Si14 9.40 6.71 13.66; Si16 6.76 9.42 13.76; Si73 10.61 6.69 17.10; Si74 8.61 7.91 17.06; H75 5.60 5.54 16.37; H76 7.75 7.52 18.21; H77 9.05 9.32 17.26; H78 11.11 6.26 18.43; H79 10.44 5.30 16.39; H80 11.69 7.34 16.32"}, "run_times": ["relaxations with the learned potential PET-MAD and D3(BJ) (72 atoms): 24 s on 8 vCPUs (AMD EPYC).", "r²SCAN+rVV10 relaxation in our DFT code, with the learned potential PET-MAD choosing the steps, 5 runs (72 to 80 atoms): 55 to 135 s each on 16 vCPUs (AMD EPYC).", "r²SCAN+rVV10 single point in our DFT code, with a search for lower electronic states, 9 runs (72 to 80 atoms): 66 to 124 s each on 16 vCPUs (AMD EPYC, Intel Xeon).", "search for the step's paths with the learned potential PET-MAD and D3(BJ), 2 runs (80 to 86 atoms): 2,095 to 2,564 s each on 16 vCPUs (AMD EPYC).", "r²SCAN+rVV10 relaxation of a molecule in our DFT code, with the learned potential PET-MAD choosing the steps (8 atoms): 16 s on 8 vCPUs (AMD EPYC).", "r²SCAN+rVV10 single point of a molecule in our DFT code, with a search for lower electronic states (8 atoms): 25 s on 8 vCPUs (AMD EPYC).", "r²SCAN+rVV10 search for saddles and their ends in our DFT code, with the learned potential PET-MAD choosing the steps (80 atoms): 1,704 s on 16 vCPUs (AMD EPYC).", "rev-vdW-DF2 single point of a molecule in our DFT code, with a search for lower electronic states (8 atoms): 11 s on 8 vCPUs (AMD EPYC).", "RPBE single point of a molecule in our DFT code, with a search for lower electronic states (8 atoms): 6 s on 8 vCPUs (AMD EPYC).", "HSE06-D3(BJ) single point of a molecule in our DFT code, with a search for lower electronic states (8 atoms): 13 s on 8 vCPUs (AMD EPYC).", "rev-vdW-DF2 single point in our DFT code, with a search for lower electronic states (72 atoms): 64 s on 16 vCPUs (AMD EPYC).", "RPBE single point in our DFT code, with a search for lower electronic states (72 atoms): 32 s on 16 vCPUs (AMD EPYC).", "HSE06-D3(BJ) single point in our DFT code, with a search for lower electronic states (72 atoms): 20 s on one H200.", "rev-vdW-DF2 single points on 3 structures in our DFT code, with a search for lower electronic states (80 atoms): 253 s on 16 vCPUs (Intel Xeon).", "RPBE single points on 3 structures in our DFT code, with a search for lower electronic states (80 atoms): 142 s on 16 vCPUs (AMD EPYC).", "HSE06-D3(BJ) single points on 3 structures in our DFT code, with a search for lower electronic states (80 atoms): 35 s on one H200.", "r²SCAN+rVV10 force constants by finite differences in our DFT code, 4 runs (72 to 80 atoms): 234 to 762 s each on 16 vCPUs (AMD EPYC).", "r²SCAN+rVV10 force constants by finite differences in our DFT code (8 atoms): 80 s on 8 vCPUs (AMD EPYC)."]}